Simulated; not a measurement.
{"formula": "RuSbS", "space_group": "P2_1/c", "property": "phonon spectrum", "method": {"name": "harmonic phonons by finite displacements in r²SCAN", "program": "The DFT code for the forces and phonopy 4.13 for the interpolation, with our own scripts for the force constants and sums", "known_error": "In our tests of r²SCAN on insulators without moments, the highest optical frequency at Γ, without any longitudinal shift, was typically 1.3% from the measured one (91 crystals) and the entropy at 298 K 1.2% (62), with nine in ten within about 6 and 4%, but one soft polar mode was 30% too low."}, "notes": ["The force constants are from frozen waves at 8 distinct wavevectors, on a superlattice that is at least 12 Å across.", "The LO–TO splitting is from Born charges and ε∞ found by perturbation theory with r²SCAN.", "The optical frequencies at Γ are without the shift of the longitudinal modes.", "The sums over the modes are given whether or not the crystal survives to each temperature, and leave out anharmonicity and thermal expansion.", "An instability between the calculated wavevectors could be missed, as could a weak one to a uniform strain.", "The Debye temperature is that of a Debye spectrum with the same mean frequency, and can lie far from the usual one, which rests on the sound waves.", "The dispersion's lines are in the reciprocal axes of the conventional cell, and run from Γ up to the wave that doubles the primitive cell. A point with * is interpolated, which is least sure for the lowest branches, and can make a real mode imaginary. At ζ = 0 the longitudinal modes have their shift for that direction.", "Wavevectors q are in the reciprocal axes of the conventional cell.", "The values leave out spin–orbit coupling."], "caution": "The crystal's structure or ground state is in some doubt; see the notes after the results.", "structure": {"cell": {"a": 6.221, "b": 6.158, "c": 6.232, "beta": 111.59}, "sites": [["Ru", "4e", 0.204, 0.0124, 0.1974], ["Sb", "4e", 0.3506, 0.6287, 0.1291], ["S", "4e", 0.1471, 0.1321, 0.8204]], "relaxed_in": "r²SCAN", "starting_structure": "a calculated one from the Materials Project"}, "values": {"has_imaginary_modes": false, "highest_frequency_cm-1": 411, "optical_frequencies_at_gamma_cm-1": [109, 115, 130, 136, 140, 142, 163, 164, 166, 192, 194, 204, 206, 206, 210, 212, 216, 217, 222, 260, 260, 299, 303, 308, 308, 311, 330, 334, 345, 368, 386, 396, 409], "highest_longitudinal_frequency_at_gamma_cm-1": 411, "frequencies_at_zone_boundary_cm-1": {"q = (1/2, 0, 0)": [77, 88, 90, 92, 130, 140, 148, 149, 151, 156, 157, 165, 173, 190, 193, 202, 202, 204, 218, 221, 228, 233, 260, 272, 293, 299, 302, 313, 320, 335, 338, 341, 373, 389, 403, 405], "q = (0, 1/2, 0)": [82, 82, 92, 92, 127, 127, 142, 142, 146, 146, 167, 167, 178, 178, 196, 196, 213, 213, 224, 224, 225, 225, 255, 255, 296, 296, 309, 309, 324, 324, 340, 340, 389, 389, 402, 402], "q = (0, 0, 1/2)": [84, 84, 89, 89, 135, 135, 143, 143, 148, 148, 162, 162, 191, 191, 199, 199, 207, 207, 224, 224, 228, 228, 258, 258, 297, 297, 313, 313, 327, 327, 337, 337, 380, 380, 403, 403], "q = (1/2, 0, 1/2)": [102, 102, 107, 107, 129, 129, 139, 139, 152, 152, 158, 158, 183, 183, 206, 206, 210, 210, 221, 221, 229, 229, 250, 250, 297, 297, 305, 305, 324, 324, 340, 340, 383, 383, 405, 405], "q = (1/2, 1/2, 1/2)": [106, 106, 117, 117, 126, 126, 130, 130, 150, 150, 171, 171, 192, 192, 200, 200, 212, 212, 217, 217, 223, 223, 260, 260, 290, 290, 307, 307, 324, 324, 342, 342, 395, 395, 396, 396], "q = (1/2, 1/2, 0)": [108, 108, 118, 118, 133, 133, 138, 138, 146, 146, 152, 152, 188, 188, 195, 195, 207, 207, 219, 219, 229, 229, 264, 264, 300, 300, 309, 309, 323, 323, 339, 339, 391, 391, 399, 399], "q = (0, 1/2, 1/2)": [109, 109, 118, 118, 130, 130, 136, 136, 144, 144, 157, 157, 187, 187, 205, 205, 214, 214, 217, 217, 223, 223, 268, 268, 299, 299, 300, 300, 324, 324, 342, 342, 394, 394, 395, 395]}, "dispersion_cm-1": {"(ζ, 0, 0)": {"ζ = 0": [0, 0, 0, 109, 115, 130, 136, 140, 142, 163, 166, 167, 192, 194, 204, 206, 207, 210, 212, 216, 222, 242, 260, 260, 299, 303, 308, 311, 319, 330, 335, 345, 368, 386, 407, 409], "ζ = 1/4*": [45, 49, 86, 108, 112, 134, 136, 142, 144, 160, 162, 165, 192, 196, 199, 203, 205, 212, 217, 218, 223, 229, 260, 268, 299, 299, 305, 312, 321, 332, 336, 343, 371, 387, 405, 408], "ζ = 1/2": [77, 88, 90, 92, 130, 140, 148, 149, 151, 156, 157, 165, 173, 190, 193, 202, 202, 204, 218, 221, 228, 233, 260, 272, 293, 299, 302, 313, 320, 335, 338, 341, 373, 389, 403, 405]}, "(0, ζ, 0)": {"ζ = 0": [0, 0, 0, 109, 115, 131, 139, 140, 142, 163, 164, 166, 192, 196, 206, 206, 207, 210, 212, 217, 222, 233, 260, 260, 299, 303, 308, 308, 311, 334, 340, 345, 368, 394, 396, 409], "ζ = 1/4*": [41, 52, 81, 113, 115, 120, 130, 143, 148, 160, 160, 169, 187, 190, 199, 202, 210, 213, 218, 220, 223, 229, 258, 258, 297, 300, 309, 310, 315, 331, 340, 343, 377, 395, 396, 408], "ζ = 1/2": [82, 82, 92, 92, 127, 127, 142, 142, 146, 146, 167, 167, 178, 178, 196, 196, 213, 213, 224, 224, 225, 225, 255, 255, 296, 296, 309, 309, 324, 324, 340, 340, 389, 389, 402, 402]}, "(0, 0, ζ)": {"ζ = 0": [0, 0, 0, 109, 115, 130, 136, 140, 142, 163, 165, 166, 194, 200, 204, 206, 210, 210, 212, 216, 222, 231, 260, 260, 299, 303, 308, 311, 329, 330, 338, 345, 368, 386, 397, 409], "ζ = 1/4*": [47, 48, 84, 108, 110, 130, 140, 141, 146, 154, 164, 166, 197, 197, 199, 200, 209, 212, 218, 218, 225, 229, 256, 261, 298, 300, 310, 313, 329, 330, 334, 342, 373, 385, 399, 407], "ζ = 1/2": [84, 84, 89, 89, 135, 135, 143, 143, 148, 148, 162, 162, 191, 191, 199, 199, 207, 207, 224, 224, 228, 228, 258, 258, 297, 297, 313, 313, 327, 327, 337, 337, 380, 380, 403, 403]}}, "density_of_states": {"bin_width_cm-1": 25, "percent_of_modes": [0, 0, 1, 3, 8, 12, 8, 9, 15, 4, 6, 5, 10, 8, 0, 7, 4]}, "mean_frequency_cm-1": 229, "mean_frequency_by_element_cm-1": {"Ru": 211, "Sb": 156, "S": 321}, "debye_temperature_of_the_mean_frequency_K": 440, "widest_gap_cm-1": 23, "branch_groups": [{"branches": 22, "range_cm-1": [0, 242], "kinetic_energy_percent": {"Sb": 52, "Ru": 41}}, {"branches": 2, "range_cm-1": [250, 272], "kinetic_energy_percent": {"Ru": 77, "S": 11, "Sb": 11}}, {"branches": 8, "range_cm-1": [290, 345], "kinetic_energy_percent": {"S": 85, "Ru": 12}}, {"branches": 4, "range_cm-1": [368, 411], "kinetic_energy_percent": {"S": 89}}], "zero_point_energy_meV_per_atom": 42.7, "vibrational_free_energy_meV_per_atom": {"50 K": 42, "100 K": 40, "200 K": 28, "298 K": 5, "600 K": -105, "1000 K": -309}, "vibrational_entropy_J_per_K_mol_atoms": {"50 K": 1.4, "100 K": 6.6, "200 K": 17.7, "298 K": 26.1, "600 K": 42.5, "1000 K": 55.0}, "isochoric_heat_capacity_J_per_K_mol_atoms": {"50 K": 3.8, "100 K": 11.7, "200 K": 19.7, "298 K": 22.3, "600 K": 24.2, "1000 K": 24.7}, "isochoric_specific_heat_at_298_K_J_per_g_K": 0.262, "mean_on_site_force_constant_N_per_m": {"Ru": 291, "Sb": 194, "S": 204}, "rms_displacement_along_one_axis_at_298_K_Å": {"Ru": 0.052, "Sb": 0.06, "S": 0.062}, "rms_displacement_along_one_axis_at_0_K_Å": {"Ru": 0.03, "Sb": 0.032, "S": 0.043}, "rms_displacement_by_axis_at_298_K_Å": {"Ru": {"a": 0.052, "b": 0.053, "c": 0.052}, "Sb": {"a": 0.061, "b": 0.059, "c": 0.061}, "S": {"a": 0.061, "b": 0.061, "c": 0.061}}}, "ground_state": {"method": "r²SCAN", "program": "dft", "energy_above_hull_meV_per_atom": 0, "magnetic_order": "none"}, "notes_on_the_results": {"notes": ["The zone's boundary is listed only where a wave doubles the cell. The softest mode there has 47% of its kinetic energy on Sb, 39% on Ru and 15% on S, and moves the atoms mostly along c.", "The remaining notes are on the crystal's structure and ground state.", "Without spin–orbit coupling, a narrow gap in r²SCAN of a compound of Sb, Te, Hg or Tl can be too wide as well as too narrow."]}, "run_times": {"this_property": ["r²SCAN single point (12 atoms, 128 k-points): 27 s on 4 vCPUs (AMD EPYC).", "r²SCAN single point, 81 runs: from 9 s (12 atoms, 128 k-points) to 33 s (24 atoms, 64 k-points) on 16 vCPUs (AMD EPYC), summing to 30 min.", "r²SCAN DFPT permittivity and Born charges with their ground state (12 atoms, 5×5×5 k-mesh, further k-points of its own for the field's response): 43 s on 16 vCPUs (AMD EPYC).", "phonopy, phonon spectrum and thermal properties from given force constants (12 atoms): 3 s on 4 vCPUs (AMD EPYC).", "phonopy, phonon density of states from given force constants (12 atoms): 2 s on 4 vCPUs (AMD EPYC).", "phonopy, phonon dispersion from given force constants (12 atoms): 2 s on 4 vCPUs (AMD EPYC).", "Together these used 8.3 vCPU-hours."]}}